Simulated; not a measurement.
{"formula": "CaFe2O4", "space_group": "Fd-3m", "property": "Bader charges", "method": {"name": "r²SCAN+U (U = 2.5 eV on Fe), with Bader's analysis of the density", "program": "our DFT code", "known_error": "In our tests on over 100 crystals, our DFT code's and VASP's mean charges of an element differed by 0.01 e in the median, and by about 0.3 e at most, in perchlorates, where our DFT code's match a calculation with all the electrons."}, "notes": ["A Bader charge is not an oxidation state: in a salt it's usually smaller, and in an alloy it also counts how the atoms share the space.", "Our own script averages the atoms' charges, and gives any maximum of the density on a bond between two like atoms of a non-metal or metalloid to those atoms.", "The remaining notes are on the crystal's structure and ground state.", "In our tests on oxides, the gap in r²SCAN with a U missed measured ones by 0.5 eV on average, and was about as often too wide as too narrow.", "r²SCAN+U can choose the wrong magnetic order, or give one to a crystal that really has none."], "caution": "The crystal's structure or ground state is in some doubt; see the notes after the results.", "structure": {"origin_choice": 2, "cell": {"a": 8.807}, "sites": [["Ca", "8a", 0.125, 0.125, 0.125], ["Fe", "16d", 0.5, 0.5, 0.5], ["O", "32e", 0.268, 0.268, 0.268]], "relaxed_in": "r²SCAN+U (U = 2.5 eV on Fe)", "starting_structure": "a calculated one from the Alexandria database"}, "values": {"mean_charges_e": {"Ca": 1.56, "Fe": 1.91, "O": -1.35}, "mean_basin_volumes_Å3": {"Ca": 13.0, "Fe": 8.0, "O": 14.1}}, "ground_state": {"method": "r²SCAN+U", "program": "our DFT code", "energy_above_hull_meV_per_atom": 84, "magnetic_order": "antiferromagnetic"}, "notes_on_the_results": {"notes": ["The remaining notes are on the crystal's structure and ground state.", "The crystal lies 84 meV per atom above another structure of this formula, one from the Materials Project in space group Pnma.", "In its magnetic order, a distortion strains the crystal by up to 0.8% and shifts atoms by up to 0.01 Å, which is averaged out in the structure that is given."]}, "run_times": {"this_property": ["Our DFT code, r²SCAN+U single point with Bader charges (28 atoms, 108 k-points, spin-polarised): 41 s on 16 vCPUs (Intel Xeon)."]}}